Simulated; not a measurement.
{"formula": "Y4As2TeSe", "space_group": "P2/m", "property": "electric field gradients and quadrupole couplings", "method": {"name": "r²SCAN+rVV10", "program": "dft", "known_error": "In our tests on 74 crystals, 83 quadrupole couplings of various elements lay typically 10% from the measured ones, and within 25% four times in five, though small ones can be far off."}, "notes": ["The gradients are for atoms at rest. Vzz is the tensor's principal value of largest size. A coupling is the size of eQVzz/h, for the isotope's tabulated quadrupole moment Q (Stone, IAEA, INDC(NDS)-0833, 2021). A site's number counts its element's sites in the structure's order.", "Spin–orbit coupling is left out, which can move the gradients at and beside Te. In our tests it moved some heavy elements' by next to nothing, and Bi's in Bi₂Se₃ by over half."], "caution": "Some of these results are doubtful; see the notes after them.", "structure": {"cell": {"a": 7.169, "b": 4.135, "c": 7.264, "beta": 109.18}, "sites": [["Y", "2m", 0.2659, 0, 0.7757], ["Y", "2n", 0.2503, 0.5, 0.2302], ["As", "1a", 0, 0, 0], ["As", "1e", 0.5, 0.5, 0], ["Te", "1f", 0, 0.5, 0.5], ["Se", "1g", 0.5, 0, 0.5]], "relaxed_in": "r²SCAN+rVV10", "starting_structure": "a calculated one from the Alexandria database"}, "values": {"sites": {"Y1": {"Vzz_1e21_V_per_m2": 1.54, "asymmetry": 0.1}, "Y2": {"Vzz_1e21_V_per_m2": -1.52, "asymmetry": 0.43}, "As1": {"Vzz_1e21_V_per_m2": 0.87, "asymmetry": 0.47, "Vzz_axis": "at 54° to its shortest bond (to Y)", "isotope": "75As", "quadrupole_coupling_size_MHz": 6.54, "highest_NQR_line_MHz": 3.39}, "As2": {"Vzz_1e21_V_per_m2": 1.07, "asymmetry": 0.17, "Vzz_axis": "at 49° to its shortest bond (to Y)", "isotope": "75As", "quadrupole_coupling_size_MHz": 8.08, "highest_NQR_line_MHz": 4.06}, "Te": {"Vzz_1e21_V_per_m2": 1.13, "asymmetry": 0.65}, "Se": {"Vzz_1e21_V_per_m2": -1.04, "asymmetry": 0.47}}}, "ground_state": {"method": "r²SCAN+rVV10", "program": "dft", "energy_above_hull_meV_per_atom": 23, "magnetic_order": "none"}, "notes_on_the_results": {"notes": ["By Löwdin's projections, As1's p orbital along the axis of Vzz holds 1.37 electrons, and the two across it 1.36 each on average; As2's p orbital along the axis of Vzz holds 1.36 electrons, and the two across it 1.35 each on average. These counts move charge from anions to cations, so they compare only between sites with like neighbours, and to about 0.03 electron. In our tests an imbalance of under 0.2 electron followed the gradient poorly.", "At Y1, Y2, Te and Se, a coarser mesh of k-points may change the gradient by up to a quarter, or by 0.04 × 10²¹ V/m² where it is small."]}, "run_times": {"this_property": ["r²SCAN+rVV10 single point with electric field gradients, 2 runs (8 atoms): 23 s (972 k-points) and 42 s (1,920 k-points) on 16 vCPUs (Intel Xeon).", "r²SCAN+rVV10 single point (8 atoms, 420 k-points): 17 s on 16 vCPUs (Intel Xeon).", "Together these used 22 vCPU-minutes."]}}